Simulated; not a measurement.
{"formula": "Sr4ZrTi3O12", "space_group": "Pmmm", "property": "Seebeck coefficient against doping and temperature", "of": {"carriers": "holes"}, "method": {"name": "Boltzmann equation at a constant relaxation time, on HSE06's bands with spin–orbit coupling, as our own script fitted them to its levels and r²SCAN's", "program": "The DFT code and BoltzTraP2 26.3.1", "known_error": "In our only tests with gaps over 1 eV in r²SCAN, on three oxides and TiCoSb, whose gaps reach 2.2 eV, it fell short of all 14 measured coefficients, typically by a third. Our checks add no k-points between the lines that a note describes, so a value can occasionally be off by several times what they show, above all where many bands cross near an edge, as in a supercell."}, "notes": ["Each mass is that of one parabolic band with as many holes and the same conductivity or Seebeck coefficient.", "The values without an axis are for grains of all orientations side by side.", "While one sign of carrier conducts, the coefficient depends on how the relaxation time changes with energy, and not on its length. The second set of values has scattering in proportion to the density of states, which in doped crystals missed measurements by more, nearly always falling short, and sometimes had the wrong sign.", "Doping only moves the Fermi level in the static crystal's bands, which is crude at 10²¹ per cm³. Phonon drag and polarons are left out, and whether the crystal can be so doped or so heated isn't calculated.", "The remaining notes are on the crystal's structure and ground state.", "The gap in r²SCAN is typically 20 to 30% too narrow, by our tests."], "caution": "Some of these results are doubtful; see the notes after them.", "values": {"net_doping_per_cm3": [1e+18, 1e+19, 1e+20, 1e+21], "seebeck_coefficient_microvolt_per_K": {"300 K": [699, 501, 309, 139], "600 K": [788, 589, 392, 199], "900 K": [830, 632, 434, 238]}, "seebeck_coefficient_with_scattering_by_density_of_states_microvolt_per_K": {"300 K": [594, 398, 216, 93], "600 K": [734, 536, 342, 171], "900 K": [797, 599, 402, 215]}, "seebeck_coefficient_by_axis_microvolt_per_K": {"a": {"300 K": [691, 493, 302, 142], "600 K": [790, 592, 395, 204], "900 K": [833, 634, 436, 240]}, "b": {"300 K": [697, 499, 308, 135], "600 K": [785, 587, 390, 197], "900 K": [831, 632, 434, 239]}, "c": {"300 K": [720, 522, 326, 139], "600 K": [785, 587, 388, 191], "900 K": [824, 625, 427, 230]}}, "conductivity_over_relaxation_time_1e18_per_ohm_m_s": {"300 K": [0.013, 0.13, 1.3, 12], "600 K": [0.012, 0.12, 1.2, 11], "900 K": [0.011, 0.11, 1.1, 11]}, "conductivity_over_relaxation_time_by_axis_1e18_per_ohm_m_s": {"a": {"300 K": [0.019, 0.19, 1.8, 17], "600 K": [0.017, 0.17, 1.7, 16], "900 K": [0.016, 0.16, 1.6, 16]}, "b": {"300 K": [0.011, 0.11, 1.1, 11], "600 K": [0.01, 0.1, 0.99, 9.6], "900 K": [0.0093, 0.093, 0.92, 9.0]}, "c": {"300 K": [0.0087, 0.087, 0.89, 9.5], "600 K": [0.0084, 0.084, 0.84, 8.2], "900 K": [0.0077, 0.077, 0.77, 7.4]}}, "fermi_level_below_the_valence_band_top_eV": {"300 K": [-0.13, -0.07, -0.01, 0.08], "600 K": [-0.33, -0.21, -0.09, 0.04], "900 K": [-0.56, -0.38, -0.2, 0.0]}, "conductivity_mass_in_electron_masses": {"300 K": [2.2, 2.2, 2.2, 2.3], "600 K": [2.4, 2.4, 2.4, 2.5], "900 K": [2.6, 2.6, 2.6, 2.6]}, "seebeck_mass_in_electron_masses": {"300 K": [4.9, 4.9, 5.1, 5.5], "600 K": [4.9, 4.9, 4.9, 4.8], "900 K": [4.5, 4.5, 4.5, 4.4]}, "highest_power_factor_over_relaxation_time_1e10_W_per_m_K2_s": {"300 K": 24, "600 K": 45, "900 K": 60}, "doping_at_that_power_factor_per_cm3": {"300 K": 1e+21, "600 K": 1e+21, "900 K": 1e+21}, "seebeck_coefficient_at_that_power_factor_microvolt_per_K": {"300 K": 139, "600 K": 199, "900 K": 238}, "gap_of_these_bands_eV": 3.54}, "structure": {"cell": {"a": 3.988, "b": 5.601, "c": 11.208}, "sites": [["Sr", "1a", 0, 0, 0], ["Sr", "1c", 0, 0, 0.5], ["Sr", "2r", 0, 0.5, 0.2606], ["Zr", "1f", 0.5, 0.5, 0], ["Ti", "1h", 0.5, 0.5, 0.5], ["Ti", "2s", 0.5, 0, 0.2549], ["O", "1e", 0, 0.5, 0], ["O", "1g", 0, 0.5, 0.5], ["O", "2q", 0, 0, 0.2584], ["O", "4v", 0.5, 0.2395, 0.1314], ["O", "4v", 0.5, 0.2527, 0.3773]], "relaxed_in": "r²SCAN", "starting_structure": "a calculated one from the Materials Project"}, "ground_state": {"method": "r²SCAN", "program": "dft", "energy_above_hull_meV_per_atom": 26, "magnetic_order": "none"}, "notes_on_the_results": {"notes": ["The bands are r²SCAN's, corrected by a fit to HSE06's own levels at 38 k-points. Near the edges the fit misses a point that is left out of it by about 2 meV, on average.", "The bands have a gap of 3.54 eV, against a gap of 2.46 eV in r²SCAN with spin–orbit coupling.", "Within 0.3 eV of their top, the valence bands have maxima at the zone-boundary point k = (0.5, 0, 0) (one valley), at the zone-boundary point k = (0.5, 0, 0) (one valley, 0.03 eV lower), at the zone-boundary point k = (0.5, 0, 0) (one valley, 0.05 eV lower), at a point near k = (0.5, 0.26, 0.5) (2 valleys, 0.08 eV lower) and further off at other points. Here k is in the reciprocal axes of the conventional cell. Valleys with a barrier of under 15 meV between them count as one. Where two bands cross, the interpolation can make the crossing look like a valley.", "The sums count the calculated bands' states within 1.2 eV of the band edges, with BoltzTraP2's limit on the Fermi function's argument (fd._FD_XMAX) set to 60. For the second set, our script finds the mean squared velocity at each energy in bins of 0.005 meV, on up to eight randomly shifted k-meshes.", "BoltzTraP2 interpolated the bands from 592 k-points that symmetry leaves distinct, and misses further points near the edges by about 1 meV. The crystal's lattice planes lie up to 11.2 Å apart, so each k-point near a band edge was put on a line of 12 across the zone, at right angles to those planes. As a check, the sums were repeated with lines of half as many, and with a Fourier series that is smoother from one line to the next, each time with other random shifts. That changes the given tables of Seebeck coefficients and conductivities by 2% or less, with a coefficient's size taken as at least 86 μV/K and at most 500.", "The highest power factor is sought among the dopings of 10¹⁷ to 10²¹ per cm³ that give the coefficient the carriers' own sign, and leave the Fermi level within 0.5 eV of the gap. At 300, 600 and 900 K it is still rising at one of those limits."]}, "run_times": {"this_property": ["r²SCAN+SOC single point with band energies, 6 runs (20 atoms, 32 k-points): from 15 s (bands at 8 k-points) to 2.0 min (bands at 69 k-points) on 16 vCPUs, summing to 4.6 min.", "Gaussian-process model of a hybrid's correction to the bands, 3 runs: 2 s each on 4 vCPUs (Intel Xeon), summing to 6 s.", "HSE06+SOC single point with band energies, 3 runs (20 atoms, 18 k-points, light settings): from 68 s (bands at 9 k-points) to 96 s (bands at 12 k-points) on 16 vCPUs (AMD EPYC), summing to 4.2 min.", "r²SCAN+SOC single point with band energies, 4 runs (20 atoms, 32 k-points, bands at 82 k-points): 87 s to 2.0 min each on 16 vCPUs (Intel Xeon), summing to 6.7 min.", "BoltzTraP2, band interpolation and Boltzmann transport, 3 runs (20 atoms, 17 bands): from 19 s (370 irreducible k-points) to 30 s (592 irreducible k-points) on 4 vCPUs (AMD EPYC), summing to 75 s.", "BoltzTraP2, band interpolation and search for valleys (20 atoms, 17 bands, 270 irreducible k-points): 5 s on 4 vCPUs (AMD EPYC).", "Together these used 4.2 vCPU-hours."]}}